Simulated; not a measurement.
{"material": "amorphous SiO₂/largely crystalline HfO₂ with an oxide layer of 75% Gd and 25% Ca", "family": "dipole layers between amorphous silica and largely crystalline hafnia", "design": {"dopant": "Gd", "codopant": "Ca", "share": 25}, "added_cations_1e14_per_cm2": {"Ca": 1.81, "Gd": 5.44}, "method": "Learned potentials made this structure. NEP89 quenched the two films, and PET-MAD relaxed them, and then, with every mass set to 25 u, melted the middle of the stack at 5000 K, held it at 3200 K for 4.5 ps, cooled it to 1400 K in 9 ps and then to 100 K, and relaxed it. r²SCAN in VASP at 420 eV (PAW, Γ point, dipole correction) then relaxed it for up to 12 steps, towards 0.12 eV/Å. Atoms tagged 0 stayed where the potentials put them, and those tagged 2 moved as one body. A threshold shift is the vacuum step of a blank, which is the same stack with a layer of HfO₂, less this stack's. The learned potential is poor for open 4f shells, so it melted Y in place of Gd, and only the DFT relaxation tells the two apart. There Gd is trivalent, with its 4f electrons held in the core, so their levels are left out of the gap. Our DFT code has no PAW file of Eu, Gd or Yb with 4f in the core, so VASP calculated these cells. The undoped ones are our DFT code's.", "check_against_measurements": "This method missed its check: for six elements, differences between mean shifts were 0.32 V off, where 0.25 was allowed and predicting no change gives 0.44. That supports a large change's direction, and not its size. The other quantities are unchecked. No measured shift was compared for Ca. Measured with Gd alone, in other stacks: about −0.35 V from a cap of unknown dose, though +0.11 V without the gate's silicon overlayer (Caraveo-Frescas et al., Applied Physics Letters, 2012).", "limits": "There is no silicon channel, gate metal or fixed charge, and the layer was put at the interface by hand. The potentials have no explicit long-range electrostatics. PET-MAD's energies favour large dipoles more than r²SCAN's do, so it probably exaggerates differences between layers. The slab's free faces can set its gap. The melt's height is fixed by an assumed volume for each oxide, which the added thickness mostly repeats.", "note": "This is one small glass. Its step scatters from glass to glass by 0.6 to 1.2 V, depending on the layer, so only the mean of many is a prediction. A state's shares are of its weight inside VASP's PAW spheres, and another division would give other shares.", "zero_of_the_shifts": "The blank only adds HfO₂ to HfO₂, which should shift nothing, yet its vacuum step lies 0.26 ± 0.05 V from that of the stack with no layer, for an unknown cause. So the zero of these shifts is unsure by about that much, and those from the blank were mostly more negative than the measured ones.", "threshold_shift_of_all_cells_V": {"mean": -0.67, "standard_error": 0.079, "cells": 127, "mean_from_the_stack_with_no_layer": -0.409}, "r2SCAN": {"vacuum_step_hafnia_less_silica_eV": -2.746, "slab_gap_eV": 2.723, "highest_filled_state_shares": {"O": 0.98, "Si": 0.01, "Hf": 0.0, "Gd": 0.0, "Ca": 0.02}, "lowest_empty_state_shares": {"O": 0.14, "Si": 0.0, "Hf": 0.86, "Gd": 0.0, "Ca": 0.0}, "threshold_shift_V": 1.691, "largest_force_left_eV_per_angstrom": 0.11, "dopants": {"Ca": {"effective_coordination_number": 4.08, "oxygen_bond_angstrom": 2.251, "share_of_its_oxygens_on_Si": 1.0, "share_of_its_oxygens_on_Hf": 0.0}, "Gd": {"effective_coordination_number": 5.48, "oxygen_bond_angstrom": 2.303, "share_of_its_oxygens_on_Si": 0.45, "share_of_its_oxygens_on_Hf": 0.65}}, "Si_O_Si_bridges": 39, "oxygens_on_one_Si": 18, "O_O_bonds": 0}, "structure_from_the_learned_potentials": {"cell_angstrom": [10.5, 10.5, 29.0], "elements": "O Si O O O Si Si Si Si O O Si O O Si O O Si O O O Si O O O O O Si Si Si O O O O O Si O Si O Si O O O Si Si O O O Si Si O O Si O Si O O O O O O Si O O Si O O O O O O Si Hf O O Hf O Hf O Hf O O Hf O Hf O O O O O Hf Hf Hf O O Hf O O O Hf O Hf O Hf O O O O Hf Hf Hf Hf O Hf O O O Hf O O O O O Hf O Hf O O O O Hf O O O O Hf O O O O O Hf O O Gd O Ca O O Ca Gd O O Gd O Gd O Gd O O O Gd O", "tags": "0001011010000111101011011110001101000101110000011001111010000110010101112222112111222211111122212211222211112211122221122121221111122111212222111111111111111111111", "positions_angstrom": [[9.705, 2.914, 5.206], [5.353, 4.503, 6.617], [2.316, 9.972, 5.731], [5.815, 4.1, 10.823], [0.91, 6.389, 7.546], [7.934, 2.902, 13.067], [8.39, 5.486, 14.768], [0.956, 6.766, 5.947], [3.034, 10.14, 14.269], [6.154, 0.969, 7.812], [7.594, 1.298, 5.644], [10.492, 2.656, 8.356], [0.578, 3.699, 7.261], [6.756, 6.276, 10.018], [5.228, 3.546, 12.299], [1.566, 7.248, 9.998], [0.584, 9.566, 10.382], [9.18, 1.547, 5.983], [5.68, 10.452, 10.135], [6.654, 5.392, 6.237], [3.834, 2.847, 12.056], [6.888, 9.71, 11.04], [1.204, 1.643, 8.734], [8.213, 4.454, 13.546], [6.796, 3.49, 15.589], [4.41, 0.386, 13.86], [8.442, 2.791, 11.541], [7.882, 5.614, 7.243], [3.874, 9.891, 6.267], [2.011, 6.292, 8.732], [8.121, 9.394, 18.272], [9.434, 7.253, 10.134], [5.508, 2.968, 6.1], [4.753, 5.195, 16.186], [10.183, 0.298, 5.633], [0.75, 9.684, 6.196], [4.953, 0.424, 5.565], [7.909, 7.322, 9.508], [9.308, 1.839, 7.581], [5.272, 3.966, 15.189], [9.558, 0.858, 9.732], [5.148, 4.529, 13.636], [0.666, 5.363, 5.124], [6.073, 1.426, 6.247], [3.725, 6.947, 6.43], [9.153, 5.271, 6.398], [5.13, 4.514, 8.238], [2.234, 4.86, 9.311], [9.696, 2.132, 10.805], [10.303, 4.247, 5.94], [4.221, 5.457, 5.972], [10.146, 3.342, 9.772], [0.42, 0.14, 9.138], [0.224, 7.951, 12.328], [6.301, 4.798, 9.429], [3.804, 10.355, 7.831], [0.291, 1.687, 11.872], [2.442, 7.147, 5.494], [4.506, 8.368, 6.192], [0.769, 9.697, 7.829], [0.193, 8.203, 5.73], [0.186, 7.234, 13.808], [1.068, 5.893, 14.002], [7.91, 7.113, 7.893], [4.909, 0.551, 8.781], [8.209, 9.677, 14.408], [7.689, 4.542, 8.464], [3.992, 1.597, 9.57], [3.37, 6.848, 8.026], [5.971, 9.051, 12.198], [7.448, 8.793, 9.831], [0.308, 7.955, 10.659], [0.881, 6.54, 23.437], [0.873, 2.538, 21.869], [0.881, 5.063, 22.053], [4.379, 1.286, 23.45], [4.183, 0.613, 18.3], [3.23, 1.816, 16.741], [2.63, 5.389, 23.87], [0.76, 2.788, 19.659], [9.424, 0.477, 16.663], [6.441, 0.644, 16.472], [6.128, 3.949, 22.343], [6.131, 0.137, 23.876], [0.877, 1.282, 23.449], [7.877, 10.316, 22.055], [9.722, 6.653, 19.547], [9.444, 3.8, 20.213], [2.606, 8.974, 20.243], [4.396, 2.622, 15.423], [7.907, 1.87, 16.104], [4.623, 2.167, 19.72], [7.879, 6.538, 23.44], [4.376, 7.786, 21.862], [0.879, 10.318, 22.048], [7.851, 2.289, 19.8], [2.628, 2.579, 23.824], [7.874, 2.539, 21.864], [4.334, 8.391, 17.82], [10.203, 0.025, 18.413], [6.131, 7.829, 23.817], [7.878, 1.287, 23.448], [4.38, 10.314, 22.061], [2.629, 3.947, 22.348], [9.763, 9.118, 20.226], [0.724, 8.801, 18.005], [4.227, 3.107, 18.078], [7.501, 6.58, 18.263], [6.129, 9.201, 22.345], [9.628, 9.203, 22.334], [5.849, 6.676, 17.062], [1.029, 4.912, 15.742], [7.216, 6.205, 15.581], [4.38, 6.534, 23.445], [2.623, 7.832, 23.815], [9.621, 2.583, 23.826], [7.875, 7.789, 21.855], [0.91, 7.748, 19.776], [6.068, 8.678, 19.972], [9.63, 5.394, 23.867], [4.378, 5.062, 22.054], [9.126, 6.819, 14.127], [9.629, 7.834, 23.805], [4.154, 7.668, 19.754], [4.376, 2.535, 21.864], [2.628, 9.2, 22.34], [2.674, 3.395, 20.161], [1.295, 1.342, 18.361], [6.394, 8.547, 16.408], [2.444, 6.476, 19.665], [8.084, 7.953, 19.667], [9.63, 0.139, 23.865], [6.129, 5.387, 23.868], [9.638, 1.3, 19.841], [6.378, 0.951, 19.496], [5.88, 9.965, 18.008], [2.624, 0.137, 23.868], [6.149, 3.467, 20.204], [7.878, 5.066, 22.052], [0.881, 7.788, 21.851], [6.126, 2.58, 23.819], [9.627, 3.951, 22.349], [2.019, 3.337, 16.221], [1.957, 6.258, 16.769], [9.11, 4.943, 18.286], [8.211, 2.878, 17.898], [2.487, 3.059, 10.271], [8.677, 1.926, 14.151], [2.507, 0.157, 15.785], [4.005, 0.626, 11.68], [3.042, 4.894, 18.238], [4.887, 6.058, 18.798], [9.484, 4.927, 15.936], [5.979, 9.47, 14.272], [1.906, 10.292, 13.16], [2.339, 8.411, 16.439], [3.616, 8.642, 14.707], [9.958, 10.474, 13.002], [0.705, 4.269, 18.277], [0.437, 8.338, 14.993], [8.149, 10.431, 11.746], [8.741, 8.663, 16.041], [6.372, 2.498, 12.871]]}, "structure_after_r2SCAN": {"cell_angstrom": [10.5, 10.5, 29.0], "elements": "O Si O O O Si Si Si Si O O Si O O Si O O Si O O O Si O O O O O Si Si Si O O O O O Si O Si O Si O O O Si Si O O O Si Si O O Si O Si O O O O O O Si O O Si O O O O O O Si Hf O O Hf O Hf O Hf O O Hf O Hf O O O O O Hf Hf Hf O O Hf O O O Hf O Hf O Hf O O O O Hf Hf Hf Hf O Hf O O O Hf O O O O O Hf O Hf O O O O Hf O O O O Hf O O O O O Hf O O Gd O Ca O O Ca Gd O O Gd O Gd O Gd O O O Gd O", "tags": "0001011010000111101011011110001101000101110000011001111010000110010101112222112111222211111122212211222211112211122221122121221111122111212222111111111111111111111", "positions_angstrom": [[9.705, 2.914, 5.206], [5.353, 4.503, 6.617], [2.316, 9.972, 5.731], [5.784, 4.058, 10.791], [0.91, 6.389, 7.546], [7.832, 2.713, 12.926], [8.376, 5.259, 14.61], [0.956, 6.766, 5.947], [2.983, 9.878, 14.107], [6.154, 0.969, 7.812], [7.594, 1.298, 5.644], [10.492, 2.656, 8.356], [0.578, 3.699, 7.261], [6.759, 6.254, 10.031], [5.174, 3.459, 12.212], [1.596, 7.308, 9.952], [0.525, 9.555, 10.388], [9.18, 1.547, 5.983], [5.615, 10.385, 10.128], [6.654, 5.392, 6.237], [3.744, 2.809, 12.044], [6.842, 9.635, 10.968], [1.204, 1.643, 8.734], [8.121, 4.262, 13.391], [6.776, 3.204, 15.463], [4.358, 0.165, 13.768], [8.33, 2.673, 11.403], [7.882, 5.614, 7.243], [3.874, 9.891, 6.267], [2.011, 6.292, 8.732], [8.077, 9.109, 18.098], [9.428, 7.218, 10.093], [5.508, 2.968, 6.1], [4.731, 4.912, 16.094], [10.183, 0.298, 5.633], [0.75, 9.684, 6.196], [4.953, 0.424, 5.565], [7.898, 7.303, 9.494], [9.308, 1.839, 7.581], [5.276, 3.725, 15.061], [9.553, 0.837, 9.712], [5.178, 4.418, 13.567], [0.666, 5.363, 5.124], [6.073, 1.426, 6.247], [3.725, 6.947, 6.43], [9.153, 5.271, 6.398], [5.13, 4.514, 8.238], [2.197, 4.884, 9.361], [9.67, 2.11, 10.767], [10.303, 4.247, 5.94], [4.221, 5.457, 5.972], [10.145, 3.336, 9.775], [0.417, 0.13, 9.125], [0.194, 7.838, 12.252], [6.296, 4.786, 9.419], [3.804, 10.355, 7.831], [0.229, 1.692, 11.882], [2.442, 7.147, 5.494], [4.506, 8.368, 6.192], [0.769, 9.697, 7.829], [0.193, 8.203, 5.73], [0.152, 7.001, 13.652], [0.99, 5.62, 13.762], [7.91, 7.113, 7.893], [4.909, 0.551, 8.781], [8.209, 9.52, 14.332], [7.689, 4.542, 8.464], [4.011, 1.623, 9.559], [3.37, 6.848, 8.026], [5.997, 8.812, 12.07], [7.459, 8.795, 9.742], [0.296, 7.926, 10.598], [0.847, 6.163, 23.202], [0.838, 2.161, 21.633], [0.846, 4.686, 21.818], [4.345, 0.909, 23.214], [4.169, 0.261, 18.098], [3.248, 1.507, 16.498], [2.596, 5.012, 23.634], [0.731, 2.465, 19.434], [9.404, 0.23, 16.515], [6.377, 0.35, 16.281], [6.094, 3.572, 22.108], [6.096, -0.24, 23.64], [0.843, 0.906, 23.213], [7.842, 9.939, 21.819], [9.685, 6.35, 19.349], [9.407, 3.466, 19.999], [2.561, 8.649, 20.029], [4.374, 2.395, 15.219], [7.868, 1.544, 15.915], [4.602, 1.802, 19.499], [7.845, 6.162, 23.204], [4.341, 7.41, 21.626], [0.845, 9.941, 21.812], [7.823, 1.965, 19.573], [2.593, 2.202, 23.588], [7.84, 2.162, 21.628], [4.341, 8.042, 17.624], [10.198, -0.274, 18.221], [6.097, 7.452, 23.581], [7.844, 0.91, 23.212], [4.346, 9.937, 21.825], [2.595, 3.57, 22.112], [9.742, 8.801, 20.02], [0.64, 8.467, 17.786], [4.192, 2.737, 17.874], [7.453, 6.309, 18.119], [6.094, 8.824, 22.109], [9.594, 8.826, 22.098], [5.824, 6.396, 16.925], [1.02, 4.547, 15.451], [7.228, 5.92, 15.499], [4.345, 6.157, 23.209], [2.588, 7.455, 23.579], [9.587, 2.206, 23.59], [7.84, 7.412, 21.619], [0.861, 7.434, 19.546], [6.034, 8.372, 19.794], [9.596, 5.017, 23.632], [4.344, 4.686, 21.818], [9.077, 6.612, 13.975], [9.595, 7.457, 23.569], [4.117, 7.35, 19.541], [4.341, 2.158, 21.629], [2.593, 8.823, 22.104], [2.635, 3.067, 19.952], [1.281, 1.012, 18.192], [6.374, 8.245, 16.247], [2.4, 6.199, 19.378], [8.052, 7.659, 19.47], [9.596, -0.238, 23.63], [6.095, 5.01, 23.632], [9.593, 0.982, 19.624], [6.363, 0.625, 19.278], [5.872, 9.653, 17.81], [2.59, -0.24, 23.633], [6.114, 3.113, 19.989], [7.844, 4.689, 21.816], [0.847, 7.411, 21.615], [6.092, 2.203, 23.583], [9.593, 3.574, 22.113], [1.989, 2.98, 16.008], [1.908, 5.882, 16.483], [9.065, 4.638, 18.051], [8.172, 2.553, 17.688], [2.459, 3.058, 10.242], [8.607, 1.742, 13.994], [2.445, -0.148, 15.627], [3.894, 0.579, 11.613], [3.019, 4.565, 17.994], [4.879, 5.747, 18.655], [9.506, 4.654, 15.707], [5.947, 9.224, 14.135], [1.882, 10.11, 12.986], [2.329, 8.069, 16.266], [3.562, 8.373, 14.49], [9.927, 10.352, 12.878], [0.669, 3.912, 18.054], [0.431, 8.044, 14.877], [8.065, 10.391, 11.702], [8.747, 8.355, 15.896], [6.267, 2.324, 12.745]]}, "run_times": ["melt and quench of 2 cells with the learned potential PET-MAD, 64 runs (163 atoms): 2,271 to 5,568 s each on 4 vCPUs (AMD EPYC, Intel Xeon).", "r²SCAN relaxation in VASP, 127 runs (163 atoms): 936 to 10,244 s each on 16 vCPUs (AMD EPYC, Intel Xeon).", "HSE06 single point in VASP, 4 runs (163 atoms): 1,462 to 2,427 s each on 16 vCPUs (AMD EPYC, Intel Xeon)."]}